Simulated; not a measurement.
{"formula": "KMgP", "space_group": "P4/nmm", "property": "electric field gradients and quadrupole couplings", "method": {"name": "r²SCAN", "program": "dft", "known_error": "In our tests on 74 crystals, 83 quadrupole couplings of various elements lay typically 10% from the measured ones, and within 25% four times in five, though small ones can be far off."}, "notes": ["The gradients are for atoms at rest. Vzz is the tensor's principal value of largest size. A coupling is the size of eQVzz/h, for the isotope's tabulated quadrupole moment Q (Stone, IAEA, INDC(NDS)-0833, 2021).", "The remaining notes are on the crystal's structure and ground state.", "The gap in r²SCAN is typically 20 to 30% too narrow, by our tests."], "values": {"sites": {"K": {"Vzz_1e21_V_per_m2": 0.082, "asymmetry": 0.0, "isotope": "39K", "quadrupole_coupling_size_MHz": 0.12, "highest_NQR_line_MHz": 0.06}, "Mg": {"Vzz_1e21_V_per_m2": 0.72, "asymmetry": 0.0, "Vzz_axis": "along c", "isotope": "25Mg", "quadrupole_coupling_size_MHz": 3.46, "highest_NQR_line_MHz": 1.04}, "P": {"Vzz_1e21_V_per_m2": 0.33, "asymmetry": 0.0}}}, "structure": {"origin_choice": 2, "cell": {"a": 4.448, "c": 7.562}, "sites": [["K", "2c", 0.25, 0.25, 0.3602], ["Mg", "2a", 0.75, 0.25, 0], ["P", "2c", 0.25, 0.25, 0.8151]], "relaxed_in": "r²SCAN", "starting_structure": "a calculated one from the Materials Project"}, "ground_state": {"method": "r²SCAN", "program": "dft", "energy_above_hull_meV_per_atom": 0, "magnetic_order": "none"}, "run_times": {"this_property": ["r²SCAN single point with electric field gradients (6 atoms, 294 k-points): 5 s on 4 vCPUs (AMD EPYC)."]}}